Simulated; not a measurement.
{"formula": "Sr4SiP4", "space_group": "P4_2/nmc", "property": "relaxed structure and formation energy", "method": {"name": "r²SCAN+rVV10", "program": "dft"}, "notes": ["A learned potential took the relaxation's first steps, and DFT finished it. No distortion of lower symmetry was looked for, except any that an order of spins or orbitals brings, so the crystal may be unstable against one.", "The hull is built from a list of measured and predicted phases of these elements, in the same method. Most of those were relaxed by a learned potential and then loosely by DFT, which in a few left the potential's cell as it was."], "caution": "Some of these results are doubtful; see the notes after them.", "structure": {"origin_choice": 2, "cell": {"a": 8.661, "c": 6.366}, "sites": [["Sr", "8g", 0.25, 0.0197, 0.5703], ["Si", "2a", 0.75, 0.25, 0.75], ["P", "8g", 0.25, 0.529, 0.0529]], "relaxed_in": "r²SCAN+rVV10", "before_relaxation": {"source": "a calculated one from the Alexandria database", "space_group": "P4_2/nmc", "origin_choice": 2, "cell": {"a": 8.71, "c": 6.414}, "sites": [["Sr", "8g", 0.25, 0.0192, 0.5706], ["Si", "2a", 0.75, 0.25, 0.75], ["P", "8g", 0.25, 0.5291, 0.0528]]}}, "values": {"formation_energy_eV_per_atom": -1.198, "energy_above_hull_meV_per_atom": 34, "cohesive_energy_eV_per_atom": 4.17, "band_gap_eV": 0.81, "gap_is_direct": true, "least_direct_gap_eV": 0.81, "density_g_per_cm3": 3.49, "volume_Å3_per_atom": 26.53, "magnetic_order": "none", "dimensions_of_bonding": 3, "is_polar": false, "nearest_neighbours_Å": {"Si–P": 2.29, "Sr–P": 3.1}, "neighbours": {"Sr": "6 P at 3.10 to 3.32 Å and 1 Si at 3.10 Å [SrP₆ octahedron, angles 70 to 101°]", "Si": "4 P at 2.29 Å [SiP₄ tetrahedron]", "P": "1 Si at 2.29 Å and 6 Sr at 3.10 to 3.32 Å"}, "shortest_distances_of_other_pairs_Å": {"Sr–Sr": 3.99}, "lowest_mixture_of_other_formulas": [{"formula": "Sr5P4", "space_group": "Cmce", "share_of_atoms": 0.5, "formation_energy_eV_per_atom": -1.302, "structure_is_by_analogy": true}, {"formula": "Sr3Si2P4", "space_group": "C2/c", "share_of_atoms": 0.5, "formation_energy_eV_per_atom": -1.045, "structure_is_by_analogy": true}], "energy_above_that_mixture_meV_per_atom": -25}, "notes_on_the_results": {"notes": ["Through its 6 P, Sr shares a face with 1 Si, edges with 12 Sr, and corners with 6 Sr (Sr–P–Sr 163 to 165°) and 3 Si. Through its 4 P, Si shares faces with 4 Sr, and corners with 12 Sr.", "The formation energy is relative to fcc Sr (ferromagnetic in r²SCAN+rVV10, unlike the real metal; the moments lower that metal by about 8 meV per Sr atom), diamond Si and black P (measured enthalpies usually start from red P or else from white P, which lies higher).", "The crystal lies 34 meV per atom above another structure of this formula, one from the Materials Project in space group P-43n. That structure has a formation energy of −1.232 eV per atom and 26.5 Å³ per atom, and is listed with 72 atoms in its primitive cell. On its own mesh of k-points, that structure's gap is 1.6 eV in r²SCAN+rVV10.", "No moments survive from a start with parallel spins.", "The band gap is direct, at a point near k = (0, 0, 0.13). The valence bands are as high at Γ, to within 0.01 eV. Here k is in the reciprocal axes of the conventional cell.", "At its size, the gap in r²SCAN+rVV10 is typically 20 to 40% too narrow, by our tests, and can be under half the real one."], "on_the_method": {"known_error": "On compounds with a large volume per atom in our tests, it missed measured formation enthalpies by 0.06 eV per atom and volumes by 1.7% on average. Its competing phases and elements may have used any of our builds. Put on one zero, their energies agreed within 0.13 meV per atom in nine of ten, but about one magnetic run in fifty ended in another state."}}, "run_times": {"relaxation_and_ground_state": ["The learned potential PET-MAD, first guess at the structure, which DFT may not use (18 atoms): 10 s on 4 vCPUs (Intel Xeon).", "r²SCAN+rVV10 single point, 2 runs (18 atoms): 15 s (72 k-points) and 19 s (24 k-points, spin-polarised) on 4 vCPUs (AMD EPYC).", "r²SCAN+rVV10 relaxation (18 atoms, 54 k-points, 6 steps): 11 s on 16 vCPUs (AMD EPYC).", "r²SCAN+rVV10 single point with band energies, 2 runs (18 atoms, 54 k-points): 7 s (bands at 9 k-points) and 17 s (bands at 54 k-points) on 16 vCPUs (AMD EPYC).", "Together these used 12 vCPU-minutes."]}}